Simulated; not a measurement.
{"formula": "Ca6Ag16N", "space_group": "Im-3m", "property": "surface energy and work function", "of": {"face": "(1 0 0)", "terminations": ["half a plane of Ag, with Ca2Ag4 at 0.95 Å beneath it as cut", "half a plane of Ag, with Ca4Ag4N at 1.50 Å beneath it as cut"]}, "method": {"name": "r²SCAN on a slab", "program": "dft", "known_error": "In our r²SCAN tests, work functions were 0.2 eV too low on average and up to 0.7 (37 faces of 16 crystals), and five elements' mean surface energies within 21% of measurement; compounds' are untested."}, "notes": ["The surface stress is rough: in our test on one face of a metal, it went from 0.8 to 1.9 N/m with the mesh and the thickness.", "The cut leaves half of one plane on each side, and a face that ends in a whole plane can have very different values.", "The cut breaks 25.1 Ca–Ag (3.20 to 3.51 Å), 18.8 Ag–Ag (2.79 to 3.00 Å) and 1.0 Ca–N (2.50 Å) bonds per nm², for the two new faces together.", "The slab's two sides differ, so its energy and stress are their means, and any pair of numbers is in the order of the terminations.", "The slab is bare and stoichiometric. A learned potential (PET-OMat) chose its cut and starting positions, from which r²SCAN relaxed it, with its middle held. A reconstruction may have been missed, and no other thickness was tried."], "values": {"mean_surface_energy_J_per_m2": 0.86, "work_function_eV": [3.5, 3.52], "mean_tensile_surface_stress_averaged_over_directions_N_per_m": 0.8, "outer_atoms_move_out_from_slab_middle_A": [{"Ag": -0.32}, {"Ag": -0.25}]}, "structure": {"cell": {"a": 9.782}, "sites": [["Ca", "12e", 0.2553, 0, 0], ["Ag", "8c", 0.25, 0.25, 0.25], ["Ag", "24h", 0, 0.3467, 0.3467], ["N", "2a", 0, 0, 0]], "relaxed_in": "r²SCAN", "starting_structure": "a measured one from the Crystallography Open Database", "slab": {"atoms": 69, "thickness_A": 14.7, "surface_cell": {"a": 9.78, "b": 9.78, "gamma": 90.0}}}, "ground_state": {"method": "r²SCAN", "program": "dft", "energy_above_hull_meV_per_atom": 0, "magnetic_order": "none"}, "notes_on_the_results": {"notes": ["Another cut of this face gives 0.83 J/m², as the mean of its two sides.", "Another cut of this face gives 0.94 J/m²."]}, "run_times": {"this_property": ["The learned potential PET-OMat, first guess at the structure, which DFT may not use (23 atoms): 10 s on 4 vCPUs (AMD EPYC).", "The learned potential PET-OMat, screening and relaxations of candidate slabs, 4 runs: from 37 s (at most 112 atoms, 1 face) to 2.3 min (at most 112 atoms, 6 faces) on 16 vCPUs, summing to 4.6 min.", "r²SCAN relaxation in a fixed cell, 9 runs (cell with vacuum, 4 steps): from 54 s (46 atoms, 25 k-points) to 4.1 min (69 atoms, 15 k-points) on 16 vCPUs (AMD EPYC), summing to 18 min.", "r²SCAN single point, 12 runs: from 60 s (23 atoms, 504 k-points) to 4.2 min (69 atoms, 28 k-points, cell with vacuum) on 16 vCPUs (AMD EPYC), summing to 29 min.", "Together these used 14 vCPU-hours.", "These runs were for 9 cuts of its faces together."]}}